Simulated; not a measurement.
{"formula": "SrPb2Br6", "space_group": "R-3m", "property": "relaxed structure and formation energy", "method": {"name": "r²SCAN+rVV10", "program": "dft", "known_error": "On layered crystals in our tests, it missed measured formation enthalpies by 0.08 eV per atom and volumes by 1.9% on average. Its competing phases and elements may have used any of our builds. Put on one zero, their energies agreed within 0.13 meV per atom in nine of ten, but about one magnetic run in fifty ended in another state."}, "notes": ["The values with spin–orbit coupling rest on a further run, with no atom moved. All the others leave it out. In our tests on four compounds of Pb, formation energies lay 0.12 eV per atom below measured enthalpies on average without the coupling, and 0.03 below with it.", "The hull is built from a list of measured and predicted phases of these elements, in the same method. Most of those were relaxed by a learned potential and then loosely by DFT, which in a few left the potential's cell as it was.", "Without spin–orbit coupling, which lowers free atoms of Tl, Pb, Bi and Po, the cohesive energy is too high.", "A label such as Br1 counts that element's sites, in the structure's order.", "Through its 6 Br, Sr shares edges with 6 Sr. Through its 6 Br, Pb shares edges with 6 Pb.", "The formation energy is relative to fcc Sr (ferromagnetic in r²SCAN+rVV10, unlike the real metal; the moments lower that metal by about 8 meV per Sr atom), fcc Pb and solid Br₂.", "Without spin–orbit coupling, the gap in r²SCAN+rVV10 of a halide of Tl or Pb is typically about 10% too narrow.", "With spin–orbit coupling a gap in r²SCAN+rVV10 is usually too narrow, so it needn't be nearer the real one than the gap without."], "structure": {"cell": {"a": 4.469, "c": 55.456}, "sites": [["Sr", "3a", 0, 0, 0], ["Pb", "6c", 0, 0, 0.4444], ["Br", "6c", 0, 0, 0.0818], ["Br", "6c", 0, 0, 0.1929], ["Br", "6c", 0, 0, 0.3045]], "relaxed_in": "r²SCAN+rVV10", "before_relaxation": {"source": "a calculated one, made by putting other elements into a structure from the Materials Project or the Crystallography Open Database and relaxing it with the learned potential PET-OMat", "space_group": "R-3m", "cell": {"a": 4.538, "c": 63.316}, "sites": [["Sr", "3a", 0, 0, 0], ["Pb", "6c", 0, 0, 0.4445], ["Br", "6c", 0, 0, 0.0851], ["Br", "6c", 0, 0, 0.1964], ["Br", "6c", 0, 0, 0.308]]}}, "values": {"formation_energy_eV_per_atom": -1.462, "energy_above_hull_meV_per_atom": 49, "cohesive_energy_eV_per_atom": 3.36, "band_gap_eV": 2.83, "gap_is_direct": false, "least_direct_gap_eV": 3.0, "density_g_per_cm3": 5.1, "volume_Å3_per_atom": 35.53, "magnetic_order": "none", "formation_energy_with_spin_orbit_eV_per_atom": -1.397, "band_gap_with_spin_orbit_eV": 2.31, "least_direct_gap_with_spin_orbit_eV": 2.46, "dimensions_of_bonding": 2, "is_polar": false, "nearest_neighbours_Å": {"Sr–Br": 3.03, "Pb–Br": 3.05}, "neighbours": {"Sr": "6 Br at 3.03 Å [SrBr₆ octahedron, angles 85 to 95°]", "Pb": "6 Br at 3.05 Å [PbBr₆ octahedron, angles 86 to 94°]", "Br1": "3 Pb at 3.05 Å", "Br2": "3 Pb at 3.05 Å", "Br3": "3 Sr at 3.03 Å"}, "lowest_mixture_of_other_formulas": [{"formula": "PbBr2", "space_group": "Pnma", "share_of_atoms": 0.667, "formation_energy_eV_per_atom": -1.055, "structure_is_from": "the Materials Project"}, {"formula": "SrBr2", "space_group": "P4/n", "share_of_atoms": 0.333, "formation_energy_eV_per_atom": -2.424, "structure_is_from": "the Materials Project"}], "energy_above_that_mixture_meV_per_atom": 49}, "notes_on_the_results": {"notes": ["DFT reaches this structure both by itself and after a learned potential has taken the relaxation's first steps. No distortion of lower symmetry was looked for, except any that an order of spins or orbitals brings, so the crystal may be unstable against one.", "The strongest bonds, judged by their lengths, form layers, and the shortest contact between those is Br–Br at 3.89 Å.", "Another structure of this formula, one from Alexandria in space group C2/m, lies 20 meV per atom below the crystal. That structure has a formation energy of −1.482 eV per atom and 34.7 Å³ per atom, and is listed with 9 atoms in its primitive cell. On its own mesh of k-points, that structure's gap is 3.5 eV in r²SCAN+rVV10.", "No moments survive from a start with parallel spins.", "The band gap is indirect, from a point near k = (0.33, 0.33, 0) to Γ. The least direct gap lies at Γ. Here k is in the reciprocal axes of the conventional cell."]}, "run_times": {"relaxation_and_ground_state": ["r²SCAN+rVV10 single point, 3 runs (9 atoms, 25 k-points): from 4 s to 9 s (spin-polarised) on 4 vCPUs (Intel Xeon), summing to 21 s.", "r²SCAN+rVV10 relaxation, 3 runs (9 atoms, 25 k-points): from 8 s (4 steps) to 11 s (6 steps) on 4 vCPUs (Intel Xeon), summing to 30 s.", "r²SCAN+rVV10 relaxation (9 atoms, 169 k-points, 2 steps): 5 s on 16 vCPUs (Intel Xeon).", "r²SCAN+rVV10 single point with band energies, 2 runs (9 atoms, 25 k-points): 10 s (bands at 36 k-points) and 10 s (bands at 18 k-points) on 4 vCPUs (Intel Xeon).", "r²SCAN+rVV10+SOC single point with band energies, 2 runs (9 atoms, 25 k-points): 5 s (with a search for the band edges over many further k-points) and 6 s (bands at 10 k-points) on 16 vCPUs (AMD EPYC).", "Together these used 9.0 vCPU-minutes."]}}